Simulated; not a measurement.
{"formula": "CaIrSn", "space_group": "P4/nmm", "property": "electric field gradients and quadrupole couplings", "method": {"name": "r²SCAN", "program": "dft", "known_error": "These runs use's own PAW data, which differ from the ground state's."}, "notes": ["The gradients are for atoms at rest. Vzz is the tensor's principal value of largest size. A coupling is the size of eQVzz/h, for the isotope's tabulated quadrupole moment Q (Stone, IAEA, INDC(NDS)-0833, 2021).", "Spin–orbit coupling is left out, which can move the gradients at and beside Ir and Sn. In our tests it moved some heavy elements' by next to nothing, and Bi's in Bi₂Se₃ by over half."], "caution": "Some of these results are doubtful; see the notes after them.", "structure": {"origin_choice": 2, "cell": {"a": 4.421, "c": 7.093}, "sites": [["Ca", "2c", 0.25, 0.25, 0.306], ["Ir", "2a", 0.75, 0.25, 0], ["Sn", "2c", 0.25, 0.25, 0.7849]], "relaxed_in": "r²SCAN", "starting_structure": "a calculated one from the Alexandria database"}, "values": {"sites": {"Ca": {"Vzz_1e21_V_per_m2": -0.71, "asymmetry": 0.0, "isotope": "43Ca", "quadrupole_coupling_size_MHz": 0.697, "highest_NQR_line_MHz": 0.149}, "Ir": {"Vzz_1e21_V_per_m2": 1.04, "asymmetry": 0.0, "Vzz_axis": "along c", "isotope": "191Ir", "quadrupole_coupling_size_MHz": 20.5, "highest_NQR_line_MHz": 10.3}, "Sn": {"Vzz_1e21_V_per_m2": -3.9, "asymmetry": 0.0}}}, "ground_state": {"method": "r²SCAN", "program": "dft", "energy_above_hull_meV_per_atom": 27, "magnetic_order": "none"}, "notes_on_the_results": {"notes": ["By Löwdin's projections in the DFT code, Ir's d orbitals hold 8.18 electrons, and dxy + dx²−y² − (dxz + dyz)/2 − dz² is −0.17, with z along the axis of Vzz. These counts move charge from anions to cations, so they compare only between sites with like neighbours, and to about 0.03 electron. A positive imbalance makes Vzz more positive, but uneven p orbitals, which aren't counted, often outweigh it.", "The gradient at Ir is less sure than the known error says.", "At Ca and Sn, a coarser mesh of k-points may change the gradient by up to a quarter, or by 0.04 × 10²¹ V/m² where it is small.", "The remaining notes are on the crystal's structure and ground state.", "Another structure of this formula, one from OQMD in space group Pnma, lies 26 meV per atom below the crystal."]}, "run_times": {"this_property": ["r²SCAN single point with electric field gradients (6 atoms, 2,704 k-points): 52 s on 4 vCPUs (Intel Xeon).", "r²SCAN single point with electric field gradients on a coarser k-mesh as a check (6 atoms, 1,400 k-points): 22 s on 4 vCPUs (Intel Xeon).", "r²SCAN single point (6 atoms, 640 k-points): 21 s on 4 vCPUs (Intel Xeon).", "Together these used 6.3 vCPU-minutes."]}}